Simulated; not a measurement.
{"formula": "Ba2Mg3F10", "space_group": "C2/m", "property": "point defect", "of": {"defect": "Mg on Ba's site", "site": ["Ba", "4i", 0.2172, 0, 0.3154]}, "method": {"name": "r²SCAN supercell at one k-point, searched from several starting structures in PBEsol, corrected for its size, and set against HSE06's band edges", "program": "VASP 6.6.1, with our DFT code for the band edges and the permittivity, and pydefect 0.10.1 for the correction", "known_error": "This sort of defect wasn't checked systematically, but donors' levels deeper than 0.1 eV were 0.4 eV from measured ones on average, and anion vacancies' 0.6 eV; formation energies were 0.5 eV off for Schottky and Frenkel pairs, nearly all in halides, and a like calculation of neutral oxygen vacancies was 0.8 eV off."}, "notes": ["An electron that might trap itself beside it wasn't sought. This Mg has its usual valence at a charge of 0, so at −2 the last electrons may be trapped on the host's atoms beside it. Only the nearest neighbours are listed, so longer bonds may be left out.", "The remaining notes are on the crystal's structure and ground state.", "The gap of a halide in r²SCAN is typically 25 to 35% too narrow, by our tests."], "caution": "Some of these results are doubtful; see the notes after them.", "structure": {"cell": {"a": 18.487, "b": 5.931, "c": 7.783, "beta": 112}, "sites": [["Ba", "4i", 0.1143, 0, 0.7203], ["Ba", "4i", 0.2172, 0, 0.3154], ["Mg", "4g", 0, 0.2465, 0], ["Mg", "4i", 0.3227, 0, 0.984], ["Mg", "4i", 0.4262, 0, 0.5456], ["F", "4e", 0.25, 0.25, 0], ["F", "4h", 0, 0.2805, 0.5], ["F", "4i", 0.0168, 0, 0.1801], ["F", "4i", 0.2634, 0, 0.7195], ["F", "4i", 0.3664, 0, 0.2566], ["F", "4i", 0.4781, 0, 0.8179], ["F", "8j", 0.1107, 0.2473, 0.0263], ["F", "8j", 0.148, 0.262, 0.4736]], "relaxed_in": "r²SCAN", "starting_structure": "a calculated one from the Materials Project"}, "values": {"stable_charges": null, "transition_levels": null, "formation_energy_with_fermi_level_at_valence_band_top_eV": null, "formation_energy_with_fermi_level_in_mid_gap_eV": null}, "ground_state": {"method": "r²SCAN", "program": "our DFT code", "energy_above_hull_meV_per_atom": 0, "magnetic_order": "none"}, "notes_on_the_results": {"notes": ["Charges from +2 to −2 were calculated, in a supercell of 60 atoms whose images lie 9.7 Å apart. There, at one mean-value k-point, away from Γ, VASP relaxed 21 defect structures with PBEsol, and then, with r²SCAN, the best at each charge that the defect held. A relaxation stops, often at its first step in the second functional, once it is predicted to gain under 4 meV more in the first or 8 meV in the second, and that gain is counted. One that runs out of steps may have up to 50 meV left. The size correction (after Kumagai and Oba) uses a static permittivity of 8.7 to 11.4 by axis. Of two sites it is on the one that is lowest at a charge of 0, by 0.33 eV in PBEsol. Its other charges were started only there, and on another site its levels may differ.", "The band edges are HSE06's, by our DFT code, 9.5 eV apart. Aligned by the mean electrostatic potential, HSE06's valence-band top lies 1.08 eV below r²SCAN's, and its conduction-band bottom 0.26 eV above r²SCAN's, whose gap is 8.15 eV with the supercell's settings. Unless it is said below, a deep level stays put while those edges move, so its depth changes by that edge's shift.", "The defect's levels aren't settled, since at a charge of +2 a run didn't finish or didn't settle.", "The study goes on without counting those runs of the defect, so none of the numbers below is settled. As the Fermi level rises through the gap, the defect's charge goes from +1 to 0, then −1, then −2. (+1/0) lies 2.18 eV above the valence-band top and 7.30 eV below the conduction-band bottom: its hole traps itself on a pair of F that were 3.15 Å apart. That comes from the closed shell's own orbital, counted from the band edge, which avoids the self-interaction that spreads such a carrier. This level moves with that edge, so HSE06's shift is no part of its depth. This study doesn't try the perfect crystal, which may trap a hole as deeply by itself. (0/−1) lies 8.30 eV above the valence-band top and 1.18 eV below the conduction-band bottom. (−1/−2) lies 9.01 eV above the valence-band top and 0.48 eV below the conduction-band bottom.", "At a charge of 0, it has 5 F at 1.93 to 2.05 Å, where Ba had 12 F at 2.60 to 3.12 Å (of which 8 F are now 3.50 to 4.48 Å away), and lies 1.5 Å off the site. At a charge of −1, with one unpaired electron and 48% of the atoms' spin on one Mg, it has 5 F at 2.02 to 2.36 Å, where Ba had 12 F at 2.60 to 3.12 Å (of which 8 F are now 3.34 to 4.21 Å away), and lies 1.1 Å off the site. At a charge of −2, it has 4 F at 2.11 to 2.97 Å, where Ba had 12 F at 2.60 to 3.12 Å (of which 8 F are now 3.02 to 3.79 Å away), and lies 0.6 Å off the site. At a charge of +1 the defect has the trapped hole. It is shared by two F, which close from 3.15 to 2.01 Å and hold 51% and 46% of its orbital.", "Formation energy, not settled: 1.34 eV with the Fermi level in mid-gap (−0.85 eV at the valence-band top and −0.32 eV at the conduction-band bottom), under the conditions of growth that favour the defect most, with chemical potentials, counted from the elements at 0 K, of 0.00 eV for Mg and −1.12 eV for Ba, in equilibrium with solid Ba₂Mg₇F₁₈ (structure by analogy). Under the conditions that favour it least, it costs 0.14 eV more. Where the energy is below zero, the defect would form until it had moved the Fermi level.", "At a charge of +1 the defect can capture an electron from the conduction-band bottom, which frees 7.30 eV. Its luminescence isn't settled, since its levels aren't, so these numbers are only for information. The atoms then move, by 6.4 amu^½ Å in mass-weighted distance, and give 2.98 eV to phonons, so the emission peaks at 4.33 eV. Of that relaxation, 0.67 eV is the correction for the cell's size, mostly for the ions' polarisation beyond it. The motion and its forces are only those within the cell. By the forces that set off that motion, the phonons' mean energy is 50 meV, and so the Huang–Rhys factor is 60. That makes the band 0.90 eV wide at half its height in the cold, and 1.05 eV at 300 K. The two states' parabolas cross 1.6 eV up, which is the classical barrier to capture without light. Any error in HSE06's gap passes into these energies.", "At a charge of +2 at least one starting structure didn't settle, or rearranged the whole cell, and is left out.", "These further numbers aren't settled. A state at a charge of +2 isn't counted, since this method can't put a further, loosely held hole on the same footing as the trapped first one. If it is counted, then by r²SCAN's own states, at +2, +1, 0, −1 and −2, without the trapped one, (+2/0) lies 0.28 eV above the valence-band top. A carrier in a wide orbital is counted from its band edge there, and moves with it from r²SCAN to HSE06. The energy of so spread a hole depends on the cell. At its one k-point, the perfect crystal's highest filled level lies 0.06 eV below the valence-band top."]}, "run_times": {"this_property": ["Our DFT code, r²SCAN single point (30 atoms, 24 k-points): 8 s on 16 vCPUs (Intel Xeon).", "Our DFT code, HSE06 single point with band energies (30 atoms, 16 k-points, bands at 1 k-point): 2.1 min on 16 vCPUs (AMD EPYC).", "Our DFT code, r²SCAN single point with band energies (30 atoms, 48 k-points, bands at 4 k-points): 13 s on 16 vCPUs (AMD EPYC).", "Our DFT code, r²SCAN DFPT Γ-point phonons, permittivity and Born charges with their ground state (30 atoms, 24 k-points, further k-points of its own for the field's response): 5 s on one H100 GPU.", "pydefect, finite-size charge corrections, 34 runs: 2 to 3 s each on 4 vCPUs, summing to 70 s.", "Its runs, timed or not, include those on the perfect crystal, and any on an element, but not those behind its hull of competing phases."]}}